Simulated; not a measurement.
{"formula": "Ba2CaRuO6", "space_group": "Fm-3m", "property": "surface energy and work function", "of": {"face": "(1 0 0)", "terminations": ["CaRuO4, with O at 1.91 Å beneath it as cut", "O, with 2 Ba at 0.17 Å beneath it as cut"]}, "method": {"name": "r²SCAN on a slab", "program": "dft", "known_error": "In our r²SCAN tests on four faces of Fe and Ni, work functions were 0.25 to 1.0 eV too low, and Fe's mean surface energy matched measurement; other magnets' are untested."}, "notes": ["The slab was started in the crystal's magnetic order, and no other was tried at the face.", "The surface stress is rough: in our test on one face of a metal, it went from 0.8 to 1.9 N/m with the mesh and the thickness.", "The moments are sizes, for each element's outermost atoms, however deep those lie. Each is within a sphere whose radius is about 0.4 of its atom's shortest bond, so a change in that bond at the face changes the value by that alone.", "The cut breaks 23.0 Ba–O (2.95 Å), 2.9 Ca–O (2.26 Å) and 2.9 Ru–O (1.91 Å) bonds per nm², for the two new faces together.", "The slab's two sides differ, so its energy and stress are their means, and any pair of numbers is in the order of the terminations.", "The slab is bare and stoichiometric. A learned potential (PET-OMat) chose its cut and starting positions, from which r²SCAN relaxed it, with its middle held. A reconstruction may have been missed, and no other thickness was tried.", "The remaining notes are on the crystal's structure and ground state.", "Without a U, r²SCAN can turn an insulating oxide or halide with moments into a metal.", "r²SCAN can give a metal moments that are too large, or that the real one lacks, and can choose the wrong order."], "caution": "The crystal's structure or ground state is in some doubt; see the notes after the results.", "structure": {"cell": {"a": 8.343}, "sites": [["Ba", "8c", 0.25, 0.25, 0.25], ["Ca", "4a", 0, 0, 0], ["Ru", "4b", 0.5, 0.5, 0.5], ["O", "24e", 0.2707, 0, 0]], "relaxed_in": "r²SCAN", "starting_structure": "a calculated one from the Open Quantum Materials Database", "slab": {"atoms": 30, "thickness_A": 12.5, "surface_cell": {"a": 5.9, "b": 5.9, "gamma": 90.0}}}, "values": {"mean_surface_energy_J_per_m2": 0.99, "work_function_eV": [4.54, 3.8], "mean_tensile_surface_stress_averaged_over_directions_N_per_m": 1.2, "outer_atoms_move_out_from_slab_middle_A": [{"O": -0.06, "Ru": -0.17, "Ca": 0.09}, {"O": 0.02}], "moment_within_spheres_of_topmost_atoms_μB": [{"Ru": 0.83}, {"Ru": 1.17}], "their_moment_within_spheres_in_the_crystal_μB": [{"Ru": 1.07}, {"Ru": 1.07}]}, "ground_state": {"method": "r²SCAN", "program": "dft", "energy_above_hull_meV_per_atom": 0, "magnetic_order": "ferromagnetic"}, "notes_on_the_results": {"notes": ["The remaining notes are on the crystal's structure and ground state.", "The crystal's relaxation began in space group I4/m with 10 atoms in the primitive cell, and ended within 0.03 Å of the higher symmetry of space group Fm-3m.", "The Ru ions lie on a symmetry axis and, by a rough count from the net moment, may have their d level partly filled. Uniform strains that split it led to no clearly lower state, but no run started from a Jahn–Teller distortion that alternates from ion to ion. So r²SCAN could have missed a gap that needs such a distortion, or an order of the orbitals or charges.", "The ground state leaves out spin–orbit coupling, which is strong on Ru, and can change or remove the moments, and with them the order and any gap."]}, "run_times": {"this_property": ["The learned potential PET-OMat, first guess at the structure, which DFT may not use (10 atoms): 10 s on 4 vCPUs (AMD EPYC).", "The learned potential PET-OMat, screening and relaxations of candidate slabs, 3 runs (at most 96 atoms): from 88 s (1 face) to 3.1 min (7 faces) on 16 vCPUs (AMD EPYC), summing to 6.3 min.", "r²SCAN relaxation in a fixed cell, 4 runs (spin-polarised, cell with vacuum): from 2.5 min (40 atoms, 35 k-points, 6 steps) to 8.4 min (60 atoms, 28 k-points, 11 steps) on 16 vCPUs (Intel Xeon), summing to 19 min.", "r²SCAN single point, 8 runs (spin-polarised): from 54 s (10 atoms, 1,540 k-points) to 6.1 min (30 atoms, 100 k-points, cell with vacuum) on 16 vCPUs, summing to 24 min.", "Together these used 13 vCPU-hours.", "These runs were for 4 cuts of its faces together."]}}